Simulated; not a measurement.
{"formula": "K3NpO4(O2)2", "space_group": "P2_1/c", "property": "magnetic ordering temperature, exchange couplings and magnons", "method": {"name": "r²SCAN linear response, with a classical Monte Carlo", "program": "The DFT code and UppASD 6.0.2", "known_error": "Our tests had too few crystals with such spins to give its error."}, "notes": ["The spins are turned slightly, with all the electrons free to relax, and the energy is mapped on E = −Σ J e·e over pairs of unit vectors, so a positive J favours parallel spins.", "The response is on a k-mesh of 36 points, with 492 empty bands and a smearing of 0.05 eV.", "The Curie–Weiss temperature is much rougher than an ordering temperature, and can have the wrong sign where couplings compete.", "An element's sites are numbered as they come in the structure.", "The values leave out spin–orbit coupling.", "The remaining notes are on the crystal's structure and ground state.", "Where the moments lie on non-metals, the gap in r²SCAN can be far narrower than a hybrid functional's.", "r²SCAN can choose the wrong magnetic order, or give one to a crystal that really has none."], "caution": "Some of these results are doubtful; see the notes after them.", "values": {"neel_temperature_K": null}, "structure": {"cell": {"a": 6.644, "b": 8.766, "c": 8.243, "beta": 119.41}, "sites": [["K", "2a", 0, 0, 0], ["K", "4e", 0.4286, 0.2242, 0.4299], ["Np", "2c", 0, 0, 0.5], ["O", "4e", 0.1088, 0.2016, 0.5527], ["O", "4e", 0.1731, 0.5339, 0.8796], ["O", "4e", 0.3185, 0.5776, 0.3001], ["O", "4e", 0.4849, 0.0228, 0.1806]], "relaxed_in": "r²SCAN", "starting_structure": "a calculated one from the Alexandria database"}, "ground_state": {"method": "r²SCAN", "program": "dft", "energy_above_hull_meV_per_atom": 55, "magnetic_order": "antiferromagnetic"}, "notes_on_the_results": {"notes": ["None of the figures below is given as a value, since its spins lie on molecules or small clusters, whose atoms turn together, and the model takes each atom for a spin of its own.", "In this calculation it is an insulator. Its spins are O3 0.41 and O4 0.56 μB, as the DFT code shares out the whole cell's spin among its atoms, which gives them much of what they induce around them.", "The chief couplings in meV, each with the first atom's number of such neighbours and how their spins lie: O3–O4 +206.1 (1 at 1.33 Å, parallel), +1.6 (1 at 2.90 Å, opposed), −0.03 (1 at 5.18 Å, opposed), +0.02 (1 at 5.18 Å, parallel); O4–O4 −8.5 (1 at 3.11 Å, opposed); O3–O3 −3.7 (1 at 3.27 Å, opposed), +1.2 (1 at 4.87 Å, parallel).", "All of one atom's couplings add up to: O3 +209, O4 +213 meV. In such a sum each counts as positive where it favours this order. The model fades them out between 7 and 14 Å, and each sum is of the faded ones, though the chief couplings are given whole. In the model, parallel spins lie 4.5 meV per spin above this order, with the structure held.", "In the model this order is stable against every small turn, so no spiral, canting or other order lies lower.", "In a classical Monte Carlo (UppASD) it is disordered even at a twenty-fifth of the 817 K of mean field, so no ordering temperature or magnons are given. Its couplings of over a twentieth of the strongest join the spins only into small groups. The Curie–Weiss temperature is +741 K for these classical spins.", "With the same couplings, quantum spins that all had one S would have mean-field and Curie–Weiss temperatures (S + 1)/S times as large as these classical ones. But the model's moments differ in size, and if the real spins do too, no such factor holds."]}, "run_times": {"this_property": ["r²SCAN single point (48 atoms, 24 k-points, spin-polarised, light settings): 78 s on 16 vCPUs (Intel Xeon).", "r²SCAN single point with exchange couplings (48 atoms, 36 k-points, spin-polarised): 56 min on 32 vCPUs (Intel Xeon).", "UppASD, classical Heisenberg Monte Carlo temperature scan with the model's ground state and spin waves (16 spins and 1,732 couplings per cell, supercells of some thousands of spins): 7 s on 16 vCPUs (AMD EPYC).", "Together these used 30 vCPU-hours."]}}